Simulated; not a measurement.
{"formula": "CoTc2O8", "space_group": "P-3m1", "property": "band gap", "method": {"name": "HSE06, without phonons or spin–orbit coupling", "program": "dft", "known_error": "In our tests on 44 magnetic insulators of 3d metals, HSE06 missed the measured gap, mostly an edge of absorption, by 0.7 eV on average, and was usually too wide."}, "notes": ["The least direct gap is taken within one spin.", "HSE06's band edges were sought on its k-mesh, at points where the ground state's bands lie at or near their edges, and where its own levels pointed to a narrower gap. So a place that symmetry doesn't fix is usually taken from those bands, and is only rough.", "Excitations within a partly filled d shell can absorb light far below this gap.", "Coordinates of k are in the reciprocal axes of the conventional cell.", "The remaining notes are on the crystal's structure and ground state.", "r²SCAN+U+rVV10 can choose the wrong magnetic order, or give one to a crystal that really has none."], "caution": "Some of these results are doubtful; see the notes after them.", "values": {"band_gap_eV": 3.19, "gap_type": "indirect", "valence_top_at": "L", "conduction_bottom_at": "H", "least_direct_gap_eV": 3.25, "least_direct_gap_at": "near k = (0.46, 0, 0.38)", "sizes_of_the_largest_moments_within_atomic_spheres_μB": {"Co": 2.62}}, "structure": {"cell": {"a": 5.711, "c": 5.859}, "sites": [["Co", "1a", 0, 0, 0], ["Tc", "2d", "1/3", "2/3", 0.2927], ["O", "2d", "1/3", "2/3", 0.5813], ["O", "6i", 0.1692, 0.8308, 0.1964]], "relaxed_in": "r²SCAN+U+rVV10 (U = 2.3 eV on Co)", "starting_structure": "a guess, made by putting other elements into another crystal's structure, and relaxing or resizing it with learned potentials"}, "ground_state": {"method": "r²SCAN+U+rVV10", "program": "dft", "energy_above_hull_meV_per_atom": 0, "band_gap_eV": 2.47, "magnetic_order": "ferromagnetic", "kind_of_order_is_decided_in_this_method": false}, "notes_on_the_results": {"notes": ["Those differ slightly, which adds to the error of any difference between the runs, and can by itself fail a check.", "Both edges belong to the minority spin.", "HSE06's state is the lower of two that were found with the d or f orbitals filled differently, by 81 meV per atom.", "The remaining notes are on the crystal's structure and ground state.", "The magnetic order is undecided, since the lowest states are too close to rank with confidence.", "The gap depends on the order: in r²SCAN+U+rVV10 and on the same k-points, another state, with opposed spins and no net moment, has a gap that is 0.06 eV wider."]}, "run_times": {"this_property": ["HSE06 single point with band energies (11 atoms, 4×4×4 k-mesh, bands at 3 k-points, spin-polarised): 65 s on 16 vCPUs (AMD EPYC).", "PBEsol+U single point (11 atoms, 18 k-points, spin-polarised): 5 s on 4 vCPUs (AMD EPYC).", "PBEsol+U search for the lowest filling of the orbitals (11 atoms, 18 k-points, spin-polarised, light settings): 65 s on 4 vCPUs (AMD EPYC).", "PBEsol+U single point, 5 runs (11 atoms, 18 k-points, spin-polarised): 5 to 19 s each on 4 vCPUs (AMD EPYC), summing to 55 s.", "HSE06 single point with band energies (11 atoms, 4×4×4 k-mesh, bands at 3 k-points, spin-polarised): 40 s on 16 vCPUs (Intel Xeon).", "Together these used 36 vCPU-minutes."]}}